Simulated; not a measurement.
{"formula": "Ac2PtO4", "space_group": "Cmce", "property": "band gap", "method": {"name": "HSE06, without phonons or spin–orbit coupling, but for the values that name the coupling", "program": "dft", "known_error": "We have no test on such crystals, and in our tests on nine compounds of Pd, Pt or Ir without moments, none an oxide, fluoride or chloride, HSE06 missed the measured gap by 0.3 eV on average, either way."}, "notes": ["The change that spin–orbit coupling makes to the gap is from HSE06 made self-consistent with it.", "Coordinates of k are in the reciprocal axes of the conventional cell."], "values": {"band_gap_eV": 1.63, "gap_type": "direct", "valence_top_at": "Γ", "conduction_bottom_at": "Γ", "least_direct_gap_eV": 1.63, "band_gap_with_spin_orbit_eV": 1.48, "least_direct_gap_with_spin_orbit_eV": 1.48}, "structure": {"cell": {"a": 13.671, "b": 5.817, "c": 5.816}, "sites": [["Pt", "4a", 0, 0, 0], ["Ac", "8d", 0.3478, 0, 0], ["O", "8e", 0.25, 0.2451, 0.25], ["O", "8f", 0, 0.205, 0.705]], "relaxed_in": "r²SCAN", "starting_structure": "a calculated one from the Alexandria database"}, "ground_state": {"method": "r²SCAN", "program": "dft", "energy_above_hull_meV_per_atom": 32, "band_gap_eV": 0.64, "band_gap_with_spin_orbit_eV": 0.56, "magnetic_order": "none"}, "notes_on_the_results": {"notes": ["The conduction bands are as low at a point near k = (0.5, 0, 0), to within 0.01 eV."]}, "run_times": {"this_property": ["HSE06 single point with band energies (14 atoms, 90 k-points, bands at 5 k-points): 55 s on 32 vCPUs (Intel Xeon).", "HSE06 single point with band energies (14 atoms, 3×3×3 k-mesh, bands at 1 k-point): 27 s on 16 vCPUs (Intel Xeon).", "HSE06+SOC single point with band energies (14 atoms, 3×3×3 k-mesh, bands at 1 k-point): 15 min on 16 vCPUs (Intel Xeon).", "Together these used 4.7 vCPU-hours."]}}